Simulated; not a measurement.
{"formula": "NaCuTiSe3", "space_group": "P2_1/m", "property": "relaxed structure and formation energy", "method": {"name": "r²SCAN", "program": "dft", "known_error": "On compounds other than oxides and halides in our tests, it missed measured formation enthalpies by 0.06 eV per atom and volumes by 1.6% on average. Its competing phases and elements may have used any of our builds. Put on one zero, their energies agreed within 0.13 meV per atom in nine of ten, but about one magnetic run in fifty ended in another state."}, "notes": ["A learned potential took the relaxation's first steps, and DFT finished it. No distortion of lower symmetry was looked for, except any that an order of spins or orbitals brings, so the crystal may be unstable against one.", "The hull is built from a list of measured and predicted phases of these elements, in the same method. Most of those were relaxed by a learned potential and then loosely by DFT, which in a few left the potential's cell as it was.", "In our tests the cohesive energies of 22 transition metals missed by 0.4 eV per atom on average, and a compound carries its elements' errors in proportion.", "A label such as Se1 counts that element's sites, in the structure's order.", "The formation energy is relative to bcc Na, fcc Cu, ω-Ti (lower in r²SCAN than its usual form) and trigonal Se.", "Our list of phases has no other structure of this formula, so none was compared.", "r²SCAN puts Cu's and Ag's filled d levels too high, so such a compound's gap is typically 0.6 to 1.1 eV too narrow, and can close."], "caution": "Some of these results are doubtful; see the notes after them.", "values": {"formation_energy_eV_per_atom": -1.09, "energy_above_hull_meV_per_atom": 0, "cohesive_energy_eV_per_atom": 3.96, "band_gap_eV": 0.12, "gap_is_direct": false, "least_direct_gap_eV": 0.19, "density_g_per_cm3": 4.91, "volume_Å3_per_atom": 20.94, "magnetic_order": "none", "dimensions_of_bonding": 3, "is_polar": false, "nearest_neighbours_Å": {"Cu–Se": 2.37, "Ti–Se": 2.51, "Na–Se": 2.98}, "neighbours": {"Na": "8 Se (6 at 2.98 to 3.09 and 2 at 3.62 to 3.76 Å), 3 Cu (1 at 3.56 and 2 at 3.58 Å) and 2 Na at 3.72 Å", "Cu": "4 Se (1 at 2.37, 2 at 2.43 and 1 at 2.53 Å), 2 Cu at 2.62 Å and 2 Ti at 2.95 Å [CuSe₄ tetrahedron, angles 100 to 116°]", "Ti": "6 Se at 2.51 to 2.68 Å and 2 Cu at 2.95 Å [TiSe₆ octahedron, angles 81 to 102°]", "Se1": "1 Cu at 2.37 Å, 2 Ti at 2.57 Å and 3 Na (2 at 3.09 and 1 at 3.76 Å)", "Se2": "3 Ti (2 at 2.61 and 1 at 2.68 Å) and 2 Na at 2.98 Å", "Se3": "3 Cu (2 at 2.43 and 1 at 2.53 Å), 1 Ti at 2.51 Å and 3 Na (2 at 3.09 and 1 at 3.62 Å)"}, "shortest_distances_of_other_pairs_Å": {"Ti–Ti": 3.72, "Na–Ti": 3.87}, "lowest_mixture_of_other_formulas": [{"formula": "Na2Cu2TiSe4", "space_group": "Pm", "share_of_atoms": 0.75, "formation_energy_eV_per_atom": -1.007, "structure_is_from": "our own calculations"}, {"formula": "TiSe2", "space_group": "P-3m1", "share_of_atoms": 0.25, "formation_energy_eV_per_atom": -1.297, "structure_is_from": "the Materials Project"}], "energy_above_that_mixture_meV_per_atom": -10}, "structure": {"cell": {"a": 7.67, "b": 3.716, "c": 9.302, "beta": 108.53}, "sites": [["Na", "2e", 0.2451, 0.25, 0.2802], ["Cu", "2e", 0.081, 0.25, 0.5977], ["Ti", "2e", 0.6917, 0.25, 0.1712], ["Se", "2e", 0.0887, 0.25, 0.8543], ["Se", "2e", 0.559, 0.25, 0.8673], ["Se", "2e", 0.7405, 0.25, 0.4508]], "relaxed_in": "r²SCAN", "before_relaxation": {"source": "a calculated one from the Alexandria database", "space_group": "P2_1/m", "cell": {"a": 7.728, "b": 3.723, "c": 9.422, "beta": 109.11}, "sites": [["Na", "2e", 0.2481, 0.25, 0.2802], ["Cu", "2e", 0.0818, 0.25, 0.5994], ["Ti", "2e", 0.693, 0.25, 0.1713], ["Se", "2e", 0.0877, 0.25, 0.8547], ["Se", "2e", 0.5587, 0.25, 0.8697], ["Se", "2e", 0.7385, 0.25, 0.4493]]}}, "notes_on_the_results": {"notes": ["With a gap as narrow as this crystal's, r²SCAN can put the wrong valley lowest, as it does in Ge.", "Through its 8 Se, Na shares faces with 2 Na and 1 Ti, edges with 4 Na, 3 Cu and 3 Ti, and corners with 6 Cu and 6 Ti. Through its 4 Se, Cu shares edges with 3 Na, 2 Cu and 2 Ti, and corners with 6 Na, 2 Cu (Cu–Se–Cu 100°) and 1 Ti. Through its 6 Se, Ti shares a face with 1 Na, edges with 3 Na, 2 Cu and 4 Ti, and corners with 6 Na and 1 Cu.", "The relaxed crystal is itself among the listed phases, one from Alexandria.", "No moments survive from a start with parallel spins.", "The band gap is indirect, from Γ to the zone-boundary point k = (0, 0, 0.5). The least direct gap lies at Γ. Here k is in the reciprocal axes of the conventional cell."]}, "run_times": {"relaxation_and_ground_state": ["The learned potential PET-MAD, first guess at the structure, which DFT may not use (12 atoms): 8 s on 4 vCPUs (AMD EPYC).", "r²SCAN single point, 5 runs (12 atoms): from 10 s (48 k-points, light settings) to 34 s (36 k-points, spin-polarised) on 4 vCPUs (Intel Xeon), summing to 98 s.", "r²SCAN relaxation (12 atoms, 80 k-points, 7 steps): 46 s on 4 vCPUs (Intel Xeon Platinum 8375C).", "r²SCAN single point with band energies (12 atoms, 84 k-points, bands at 161 k-points): 19 s on 16 vCPUs (Intel Xeon).", "r²SCAN single point with band energies (12 atoms, 84 k-points, bands at 22 k-points): 12 s on 4 vCPUs (AMD EPYC).", "Together these used 16 vCPU-minutes."]}}